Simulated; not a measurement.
{"formula": "GaAs", "space_group": "F-43m", "property": "point defect", "of": {"defect": "Sb on Ga's site"}, "method": {"name": "HSE06 supercell at one k-point, with the atoms relaxed from where r²SCAN left them after a search in PBEsol, and corrected for its size, with r²SCAN's changes of energy in a larger supercell of 128 atoms", "program": "VASP 6.6.1, with our DFT code for the band gap and the permittivities, our DFT code for the step to the valence-band top, and pydefect 0.10.1 for the correction", "known_error": "This sort of defect wasn't checked systematically, but donors' levels deeper than 0.1 eV were 0.3 eV from measured ones on average, and anion vacancies' 0.5 eV; those tests had no larger supercell and no relaxation in the hybrid. This method failed a later check on impurities of many sorts, though it would have passed without the cases in Ge. It missed 11 of 52 measured levels, and we allowed at most a fifth. With each missed one put at a band edge, it was off by 17% of the gap on average, and a guess of mid-gap by 24%. That leaves out 54 more, which it hadn't settled or hadn't been run for. Of the 33 in hosts other than Ge it missed 2, and was off by 9%, against that guess's 24%. Any check of this hybrid's levels against measurement, here or in the notes, used r²SCAN's step from the supercell's highest filled level to the valence-band top. None was repeated with the hybrid's own step, which is used here. That step is calculated in our DFT code, and is taken to be the same in VASP."}, "notes": ["Only the nearest neighbours are listed, so longer bonds may be left out."], "values": {"host_band_gap_eV": 1.35, "stable_charges": [2, 1, 0], "transition_levels": [{"charges": "+2/+1", "above_valence_band_eV": 0.76, "below_conduction_band_eV": 0.59}, {"charges": "+1/0", "above_valence_band_eV": 1.1, "below_conduction_band_eV": 0.26}], "capture_of_a_carrier": {"charge_before": 1, "captures": "hole", "zero_phonon_line_eV": 0.76, "relaxation_energy_eV": 0.27, "mean_phonon_energy_meV": 24, "huang_rhys_factor": 11.2, "classical_barrier_to_nonradiative_capture_eV": 0.22, "emission_peak_if_radiative_eV": 0.49, "emission_width_at_300_K_eV": 0.29}}, "structure": {"cell": {"a": 5.666}, "sites": [["Ga", "4a", 0, 0, 0], ["As", "4c", 0.25, 0.25, 0.25]], "relaxed_in": "r²SCAN", "starting_structure": "a measured one from the Crystallography Open Database"}, "ground_state": {"method": "r²SCAN", "program": "our DFT code", "energy_above_hull_meV_per_atom": 0, "magnetic_order": "none"}, "notes_on_the_results": {"notes": ["Charges from +2 to −4 were calculated, in a supercell of 54 atoms whose images lie 12.0 Å apart. There, at one mean-value k-point, away from Γ, VASP relaxed 25 defect structures with PBEsol, and then, with r²SCAN, the best at each charge that the defect held. A relaxation stops, often at its first step in the second functional, once it is predicted to gain under 4 meV more in the first or 8 meV in the second, and that gain is counted. One that runs out of steps may have up to 50 meV left. The size correction (after Kumagai and Oba) uses a static permittivity of 13.6.", "VASP then relaxed the perfect cell and seven of the defect's structures in HSE06, on the same lattice. The perfect cell's atoms hardly moved. The valence-band top is the perfect cell's highest level, moved by HSE06's own step from its k-point to the true top, and the gap of 1.4 eV is HSE06's by our DFT code. The step from the perfect cell's highest filled level to the valence-band top is 0.21 eV, by two HSE06 runs in our DFT code on r²SCAN's structures: the perfect supercell at its one k-point, and the crystal's own cell on a k-mesh. Having only one k-point shifts that level, usually downwards through the exact exchange, and counting the step from it cancels that error.", "With r²SCAN, VASP also relaxed the states that are stable or nearly so in a larger supercell, of 128 atoms whose images lie 16.0 Å apart, and corrected them likewise. That changed their energies by 0.00 eV at +2, −0.02 eV at +1 and −0.06 eV at 0. HSE06 wasn't run in that cell, and its energies at those charges are given the same changes.", "As the Fermi level rises through the gap, the defect's charge goes from +2 to +1, then 0. (+2/+1) lies 0.76 eV above the valence-band top and 0.59 eV below the conduction-band bottom. (+1/0) lies 1.10 eV above the valence-band top and 0.26 eV below the conduction-band bottom. No negative state was found to be stable in the gap.", "Counting from the valence-band top, the study from r²SCAN's energies, in the same gap, has (+2/+1) at 0.62 eV; (+1/0) at 1.04 eV.", "At a charge of +2, it has 4 As at 2.59 Å, where Ga had 4 As at 2.45 Å. At a charge of +1, with one unpaired electron and 66% of the atoms' spin on two As and one Sb, it has 4 As at 2.62 to 2.66 Å, where Ga had 4 As at 2.45 Å. At a charge of 0, it has 4 As at 2.64 to 2.69 Å, where Ga had 4 As at 2.45 Å, and lies 0.4 Å off the site.", "The defect's own relaxation in HSE06 gained 0.01 eV at +2, 0.01 eV at +1, 0.02 eV at 0, 0.02 eV at −1, 0.02 eV at −2, 0.01 eV at −3 and 0.01 eV at −4.", "At a charge of +1 the defect can capture a hole from the valence-band top, which frees 0.76 eV. The atoms then move, by 3.1 amu^½ Å in mass-weighted distance, and give 0.27 eV to phonons, so the emission peaks at 0.49 eV. Of that relaxation, 0.04 eV is the correction for the cell's size, mostly for the ions' polarisation beyond it. The motion and its forces are only those within the cell. By the forces that set off that motion, the phonons' mean energy is 24 meV, and so the Huang–Rhys factor is 11. That makes the band 0.19 eV wide at half its height in the cold, and 0.29 eV at 300 K. The two states' parabolas cross 0.22 eV up, which is the classical barrier to capture without light. Any error in HSE06's gap passes into these energies. Stiff modes rule the phonons' mean energy, so the Huang–Rhys factor is a lower bound. In our one test, HSE06 put the emission of C in GaN 0.6 eV too low.", "The functionals r²SCAN, HSE06 and DD-RSH-CAM agree that this defect can turn positive (a donor level), and that it is stable at a charge of +2, +1 and 0. A level counts here however deep it is, and needn't dope the crystal. Of the levels that can be compared, (+2/+1) differs most: r²SCAN, HSE06 and DD-RSH-CAM put it 46%, 56% and 58% of the way up their gaps, and differ by 12% of the gap. These results aren't independent: each hybrid starts from r²SCAN's structures and spins and tries no other charge, and r²SCAN takes HSE06's band edges. In this comparison HSE06's valence-band top rests on its own step from the supercell's k-point, and DD-RSH-CAM's on r²SCAN's, which can by itself part their levels.", "The remaining notes are on the crystal's structure and ground state.", "At its size, the gap in r²SCAN is typically 20 to 40% too narrow, by our tests, and can be under half the real one."]}, "run_times": {"this_property": ["Our DFT code, r²SCAN single point (2 atoms, 6×6×6 k-mesh): 3 s on 4 vCPUs (AMD EPYC).", "Our DFT code, HSE06 single point with band energies (2 atoms, 7×7×7 k-mesh, bands at 1 k-point): 8 s on 16 vCPUs (AMD EPYC).", "Our DFT code, r²SCAN single point with band energies (2 atoms, 7×7×7 k-mesh, bands at 4 k-points): 4 s on 4 vCPUs (AMD EPYC).", "Our DFT code, r²SCAN DFPT Γ-point phonons, permittivity and Born charges with their ground state (2 atoms, 8×8×8 k-mesh, further k-points of its own for the field's response): 16 s on 4 vCPUs (Intel Xeon).", "pydefect, finite-size charge corrections, 43 runs: 1 to 3 s each on 4 vCPUs (AMD EPYC), summing to 86 s.", "Our DFT code, HSE06 single point of the perfect supercell for the step to the valence-band top (54 atoms, 1 k-point): 38 s on 16 vCPUs (Intel Xeon).", "Our DFT code, HSE06 single point with band edges for the step to the valence-band top (2 atoms, 576 k-points): 17 s on 16 vCPUs (Intel Xeon).", "Its runs, timed or not, include those on the perfect crystal, and the semilocal search for the defect's structures."]}}